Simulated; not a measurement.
{"formula": "RbAg2PSe4", "space_group": "I-42m", "property": "refractive index and optical absorption", "method": {"name": "r²SCAN+rVV10 by independent particles, moved to HSE06's gap, without excitons, local fields, phonons or spin–orbit coupling", "program": "dft", "known_error": "In our tests on 54 crystals with direct gaps over 1.2 eV, it missed the refractive index measured below the gap by 3% on average, while Abbe numbers were about a quarter too high, and absorption near the edge was often only half the measured."}, "notes": ["Local fields, which are strong in a molecule or a molecular ion, would lower the index most along its bonds, and can halve the birefringence.", "The onsets share the error of HSE06's gap. In our tests on 80 compounds of Cu or Ag, HSE06 missed the measured gap by 0.35 eV on average, and was usually too narrow.", "Coordinates of k are in the reciprocal axes of the conventional cell.", "The remaining notes are on the crystal's structure and ground state.", "r²SCAN+rVV10 puts Cu's and Ag's filled d levels too high, so such a compound's gap is typically 0.6 to 1.1 eV too narrow, and can close."], "caution": "Some of these results are doubtful; see the notes after them.", "values": {"refractive_index_at_long_wavelengths": 2.52, "electronic_permittivity": 6.37, "refractive_index_at_589_nm": 2.78, "refractive_index_at_589_nm_by_polarisation": {"across c": 2.86, "along c": 2.62}, "birefringence_at_long_wavelengths": 0.202, "birefringence_at_589_nm": 0.236, "abbe_number": null, "onset_of_direct_absorption_at_1_per_μm_eV": 2.48, "onset_above_band_gap_eV": 1.17, "onset_of_direct_absorption_at_10_per_μm_eV": 2.89, "direct_absorption_at_589_nm_per_μm": 0.027, "efficiency_of_an_ideal_solar_cell_0.5_μm_thick_by_direct_absorption_percent": 6.4}, "structure": {"cell": {"a": 6.987, "c": 8.528}, "sites": [["Rb", "2a", 0, 0, 0], ["Ag", "4d", 0, 0.5, 0.25], ["P", "2b", 0, 0, 0.5], ["Se", "8i", 0.186, 0.186, 0.3546]], "relaxed_in": "r²SCAN+rVV10", "starting_structure": "a calculated one, made by putting other elements into a structure from the Materials Project or the Crystallography Open Database and relaxing it with the learned potential PET-OMat"}, "ground_state": {"method": "r²SCAN+rVV10", "program": "dft", "energy_above_hull_meV_per_atom": 14, "magnetic_order": "none"}, "notes_on_the_results": {"notes": ["Every transition is moved up by 0.61 eV, which makes the least direct gap 1.76 eV, as in HSE06. The band gap in HSE06 is 1.30 eV, and without phonons nothing is absorbed between the two.", "The transition across r²SCAN+rVV10's least direct gap, at the zone-boundary point k = (0, 0, 1), is forbidden or nearly so: its Kane energy 2|p|²/m is under 0.01 eV. The first transition at that point whose mean Kane energy is 1 eV or more lies 1.73 eV higher.", "Direct absorption that is under 1 per μm, but can still matter in a thick piece, begins at the least direct gap of 1.76 eV.", "Some polarisation reaches 1 per μm at 2.36 eV, and at 2.62 eV all of them do, a spread of 0.25 eV. By axis, it is first reached at 2.62 eV across c and 2.36 eV along c.", "Up to 9 eV, the mean ε₂, smoothed by 0.1 eV, has peaks of 8.1 at 4.0 eV, 7.8 at 5.5 eV and 7.5 at 7.9 eV.", "Light of 589 nm lies above the direct gap, so the index there is the real part of a complex one, which we haven't tested and which can change fast with the wavelength. The mean index rises by 0.3197 from 656 to 486 nm, for an Abbe number of 5.6, which doesn't count, since the crystal absorbs at or near those wavelengths.", "Sunlight (AM1.5G) offers 35.8 mA/cm² above the band gap of 1.30 eV, of which a film 500 nm thick on a mirror, with no reflection at its front, absorbs 7.2 by direct transitions. With only the radiative loss of a perfect absorber with that gap, a film's efficiency would be 6.4%. With so indirect a gap a real film also absorbs with a phonon's help, as silicon does, and could be far more efficient."]}, "run_times": {"this_property": ["HSE06 single point (8 atoms, 4×4×4 k-mesh): 16 s on 16 vCPUs (AMD EPYC).", "r²SCAN+rVV10 single point with independent-particle optics (8 atoms, 144 k-points, 72-point k-mesh for the optics, 97 bands, k·p interpolation between the k-points): 52 s on 4 vCPUs (Intel Xeon).", "r²SCAN+rVV10 single point with independent-particle optics (8 atoms, 144 k-points, 1 k-point for the optics, 13 empty bands): 24 s on 4 vCPUs (Intel Xeon).", "Together these used 9.3 vCPU-minutes."]}}